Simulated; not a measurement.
{"material": "amorphous Ni₆₇Ir₂₂Ta₁₁", "nominal_atomic_percent": {"Ir": 22.0, "Ni": 67.0, "Ta": 11.0}, "how_its_cells_were_made": "The learned potential PET-MAD-S 1.6 cooled 6 melts of about 99 atoms (starting temperature 1900 to 2200 K) at 15 to 17 K/ps, with its pressure corrected to DFT's, to 45% of their starting temperature, and then to 300 K in a few ps. VASP, in r²SCAN at one k-point, without spin, then relaxed each glass's atoms and volume at 0 K. So fast a quench leaves more disorder than a real glass has, and the composition may really crystallise or unmix.", "cell": "Number 1 of 5. One cell's values scatter about the glass's.", "atoms_in_the_cell": {"Ir": 21, "Ni": 65, "Ta": 11}, "structure": {"method": "A learned potential's quench, relaxed in r²SCAN by VASP.", "cubic_cell_side_angstrom": 10.619, "positions_angstrom": {"Ir": [[0.26, 10.32, 10.14], [7.03, 9.58, 9.26], [9.55, 0.25, 5.55], [5.94, 3.68, 8.61], [7.64, 6.21, 10.14], [4.76, 7.12, 5.13], [0.07, 8.92, 1.7], [6.89, 7.94, 3.64], [8.0, 5.02, 7.72], [0.66, 8.22, 8.52], [3.42, 7.61, 8.46], [3.68, 9.37, 6.24], [1.54, 5.71, 8.22], [3.04, 0.67, 0.45], [1.85, 7.45, 6.28], [0.43, 1.39, 7.55], [1.23, 3.91, 4.16], [5.32, 7.51, 10.28], [2.71, 4.82, 2.17], [0.6, 6.82, 0.17], [5.87, 2.99, 4.26]], "Ni": [[6.66, 5.4, 3.78], [4.86, 9.44, 3.82], [1.46, 4.45, 10.35], [8.2, 3.62, 9.77], [10.26, 1.94, 3.51], [2.35, 2.54, 8.74], [0.62, 3.41, 1.74], [4.5, 9.21, 1.34], [0.67, 10.08, 3.88], [3.16, 6.27, 0.09], [3.56, 5.61, 6.67], [8.6, 2.44, 7.39], [6.49, 10.23, 2.27], [8.06, 1.97, 4.64], [7.96, 8.81, 5.95], [6.46, 2.41, 6.56], [3.4, 2.61, 4.71], [9.2, 8.32, 10.15], [2.31, 6.08, 4.38], [2.39, 8.66, 0.02], [10.05, 3.07, 5.73], [1.13, 9.88, 6.32], [3.65, 4.58, 8.89], [2.71, 8.43, 4.16], [5.09, 0.85, 5.3], [7.54, 4.33, 1.41], [6.45, 6.4, 1.65], [8.17, 7.54, 8.01], [7.95, 4.2, 5.44], [4.48, 1.71, 9.16], [7.16, 10.38, 4.45], [9.82, 5.95, 9.01], [9.18, 8.83, 3.93], [10.51, 3.69, 8.46], [5.6, 0.53, 0.31], [1.2, 1.52, 5.15], [8.91, 6.38, 4.31], [9.25, 2.38, 1.16], [0.32, 5.68, 2.63], [0.87, 2.09, 10.39], [9.72, 4.83, 0.58], [5.16, 0.25, 7.6], [7.16, 6.61, 5.94], [4.23, 4.8, 4.28], [2.01, 7.36, 2.12], [4.45, 9.69, 9.57], [2.95, 0.24, 4.35], [5.23, 4.08, 2.15], [0.6, 0.79, 1.72], [5.66, 6.16, 8.19], [7.31, 0.26, 6.77], [7.12, 2.05, 2.33], [2.98, 1.15, 6.7], [6.97, 1.43, 8.92], [4.23, 3.07, 6.97], [7.94, 0.52, 0.39], [5.74, 4.75, 6.2], [7.21, 8.58, 0.9], [6.14, 2.75, 0.26], [10.07, 8.04, 6.24], [2.46, 9.83, 2.3], [2.32, 2.08, 2.66], [9.37, 1.6, 9.48], [0.49, 7.56, 4.09], [5.36, 5.07, 10.57]], "Ta": [[1.86, 3.66, 6.61], [3.56, 3.18, 0.41], [4.65, 1.22, 2.68], [9.1, 4.05, 3.25], [8.95, 7.0, 1.82], [8.92, 0.16, 2.56], [10.15, 5.58, 6.37], [4.36, 6.97, 2.57], [9.3, 9.98, 8.04], [5.84, 8.46, 7.29], [2.32, 10.33, 8.56]]}}, "density": {"method": "The volume that VASP's r²SCAN gave after the learned potential's quench.", "known_error": "Against 31 measured amorphous metals it was 3% high on average, and its root-mean-square error in a change was 9%.", "g_per_cm3": 13.6}, "resistivity": {"method": "Calculated by the Kubo–Greenwood formula, in r²SCAN without spin, by our plane-wave PAW DFT code, at 500 eV on a shifted 3×3×3 mesh. The formula's delta function is broadened to a half-width of 0.1 eV at 1/e of its height. The conductivity is averaged over the axes. The structure is VASP's relaxed one, with no thermal motion, so the temperature enters only by the Fermi function. Spin–orbit coupling, localisation beyond the cell, and a real sample's impurities, voids and surfaces are left out.", "known_error": "It narrowly missed our bar on 93 measured amorphous metals with under 40% of Mn, Fe and Co. It was about 10% low on average, and the root-mean-square error of the logarithm was 26% (32% among films), against 53% for one constant. By a split made afterwards, the 71 that are based on transition metals give 21% against 28%, with 83% of clearly different pairs in the right order, where our bar is 85%. All ten that measure over 300 µΩ cm came out at 0.4 to 0.7 of that. Only one of the 93 held nitrogen, and none was a boride or phosphide of an early transition metal.", "cautions": ["Some of these results are doubtful; see the notes after them."], "at_300_k_microohm_cm": 101.0, "at_other_broadenings_microohm_cm": {"0.05 eV": 101.0, "0.2 eV": 103.0, "0.4 eV": 106.0}, "notes_on_the_results": {"cautions": ["In this cell, the program found no broadening at which the conductivity is level at 300 K.", "Among the checked alloys that were calculated at 100 to 200 µΩ cm, one constant did as well as this method (22%), so a small difference from another such alloy may not be real."]}}, "density_of_states": {"method": "Our sums over the same levels, in r²SCAN without spin, by our plane-wave PAW DFT code, each broadened by exp(−x²/s²) with s = 0.15 eV, and counting both spins.", "known_error": "It wasn't checked against measurements. A measured Sommerfeld coefficient is larger than the bare one, by the electrons' coupling to vibrations and spins.", "at_the_fermi_level_per_ev_and_atom": 1.3}, "run_times": ["r²SCAN ground state and Kubo–Greenwood sums in our DFT code (97 atoms): 214 s on 16 vCPUs (AMD EPYC)."]}